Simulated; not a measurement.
{"formula": "La3CuO6", "space_group": "P2/m", "property": "quasiparticle band gap", "method": {"name": "G₀W₀ from r²SCAN with the DFT code's correction for the incomplete basis and the self-energy's off-diagonal terms, without phonons or spin–orbit coupling, but for the values that name the coupling", "program": "The DFT code, with the basis correction and the off-diagonal terms from", "known_error": "In our tests on 40 compounds of Cu, G₀W₀ from r²SCAN with the basis correction and the self-energy's diagonal alone missed 26 measured band gaps by 0.3 eV on average (by 14% in the median) and by 0.8 at worst, and was too wide in 6 and too narrow in 20. It lay from 0.19 eV below to 0.78 eV above the 14 measured optical gaps, which excitons can lower, and differed from them by 7% in the median. Spin–orbit coupling was included in those tests."}, "notes": ["For the gap with spin–orbit coupling, each band edge is moved as the coupling moves it in r²SCAN.", "Excitons absorb light below this gap: by some tens of meV in a covalent semiconductor, by up to several tenths of an eV in an oxide, and by 1 to 4 eV where molecular ions or separate groups, such as NO₂⁻ or VO₄³⁻, hold them.", "Coordinates of k are in the reciprocal axes of the conventional cell."], "caution": "Some of these results are doubtful; see the notes after them.", "structure": {"cell": {"a": 3.983, "b": 5.605, "c": 6.849, "beta": 103.64}, "sites": [["La", "1a", 0, 0, 0], ["La", "2n", 0.3857, 0.5, 0.7191], ["Cu", "1c", 0, 0, 0.5], ["O", "2j", 0.5, 0.2546, 0], ["O", "4o", 0.1296, 0.237, 0.3439]], "relaxed_in": "r²SCAN", "starting_structure": "a calculated one, made by putting other elements into a structure from the Materials Project or the Crystallography Open Database and relaxing it with the learned potential PET-OMat"}, "values": {"band_gap_eV": 2.28, "gap_type": "indirect", "valence_top_at": "zone-boundary point k = (0.5, 0, 0)", "conduction_bottom_at": "zone-boundary point k = (0, 0.5, 0.5)", "least_direct_gap_eV": 2.57, "least_direct_gap_at": "zone-boundary point k = (0, 0.5, 0)", "numerical_error_eV": 0.25, "quasiparticle_weight_at_valence_top": 0.72, "quasiparticle_weight_at_conduction_bottom": 0.72, "gap_between_the_same_states_in_r²SCAN_eV": 1.13, "gap_between_the_same_states_with_bare_exchange_eV": 10.0, "band_gap_with_spin_orbit_eV": 2.28, "least_direct_gap_with_spin_orbit_eV": 2.56}, "ground_state": {"method": "r²SCAN", "program": "dft", "energy_above_hull_meV_per_atom": 2, "band_gap_eV": 1.13, "magnetic_order": "none"}, "notes_on_the_results": {"notes": ["In r²SCAN the conduction-band bottom is at the zone-boundary point k = (0, 0.5, 0), where G₀W₀'s band is too near its own bottom to tell which is lower.", "On 96 k-points, with the screening and the empty bands cut off at 100 eV, G₀W₀'s gap is an unconverged 2.43 eV between the two states that form the edges with the basis correction, but before the bands mix. Extrapolating the mesh, from 32 and 96 points, changes that by 0.00 eV. The DFT code's own correction for the incomplete basis, taken from two further runs on that finer mesh, one without it and one with it and with the program's own choice of bands and screening cutoff, changes it by −0.15 eV. The self-energy's off-diagonal terms, which let the bands mix, are from one more run on that mesh, with more bands, and change the gap by 0.00 eV. The numerical error is about ±0.25 eV, mostly from the basis. The basis's share of that error isn't measured for this crystal, but is taken as 40% of the correction, and at least 0.25 eV. That of the mixing is taken as 1% of the gap.", "G₀W₀ more than doubles r²SCAN's gap, so it depends more than usual on that start. In our tests on 14 such crystals (with an extrapolated basis), a start from HSE06 gave 0.1 to 1.3 eV more, with a median of 0.45.", "r²SCAN can mix the empty f levels of La with the d levels, which the off-diagonal terms can undo.", "The weights Z, the gaps between the same states and any remark on the bands' order are for the states before they mix.", "The compact d and f levels of Cu and La converge very slowly with the basis in GW, so where they form a band edge, the gap rests on the DFT code's correction for that basis, and may be off by a few tenths of an eV.", "Spin–orbit coupling changes r²SCAN's gap by under 0.02 eV.", "The quasiparticle equation is linearised, but for the off-diagonal terms' effect, which is the difference between its roots with and without them. The weights Z are from the runs without the basis correction.", "The DFT code gives the quasiparticle levels and their correction for the basis, and our own scripts extrapolate them in k-points and interpolate them onto a denser mesh of k-points.", "The remaining notes are on the crystal's structure and ground state.", "The crystal's relaxation began in space group P-1 with 10 atoms in the primitive cell, and ended within 0.03 Å of the higher symmetry of space group P2/m."]}, "run_times": {"this_property": ["G₀W₀@r²SCAN quasiparticle energies with their ground state (10 atoms, 32 k-points, 381 bands, 100 eV screening cutoff): 51 s on 4 vCPUs (AMD EPYC).", "G₀W₀@r²SCAN quasiparticle energies with their ground state (10 atoms, 96 k-points, 381 bands, 100 eV screening cutoff): 76 s on 16 vCPUs (AMD EPYC).", "r²SCAN single point with band energies (10 atoms, 60 k-points, bands at 36 k-points): 10 s on 4 vCPUs (AMD EPYC).", "G₀W₀@r²SCAN quasiparticle energies without the basis correction, with their ground state (10 atoms, 96 k-points, 381 bands, 100 eV screening cutoff): 4.3 min on 4 vCPUs (Intel Xeon).", "G₀W₀@r²SCAN quasiparticle energies with the basis correction, with their ground state (10 atoms, 96 k-points, 280 bands, 100 eV screening cutoff): 3.5 min on 4 vCPUs (Intel Xeon).", "G₀W₀@r²SCAN quasiparticle energies with the basis correction and off-diagonal terms, with their ground state (10 atoms, 96 k-points, 360 bands, 100 eV screening cutoff): 71 min on 4 vCPUs (Intel Xeon).", "r²SCAN+SOC single point with band energies (10 atoms, 60 k-points, with a search for the band edges over many further k-points): 10 s on 16 vCPUs (AMD EPYC).", "Together these used 5.7 vCPU-hours."]}}